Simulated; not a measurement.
{"formula": "VNi6Al3", "space_group": "P2_1/m", "property": "orbital make-up of the electronic states", "method": {"name": "r²SCAN, with Löwdin's projections of the states", "program": "our DFT code", "known_error": "In our tests on 61 crystals, our DFT code and VASP agreed within 0.05 eV on a centre and 1 point on a share nine times in ten, but another choice of orbitals often changes a share by 10 to 60% of itself, and typically moves a centre by 0.1 eV, or by 0.3 for an early metal's d and 0.7 for a metal's p."}, "notes": ["Our DFT code projects the states on free atoms' orbitals, made orthogonal by Löwdin's method, and our own script averages over energy, so counts and shares are approximate.", "A shell's centre is the mean energy of the middle 80% of its filled states, over all its element's atoms, and its marks are the means around their 10% and 90% points. Its count includes its share of the bonds, so a formally empty shell has one too.", "Energies are from the Fermi level, and states are counted down to −12 eV, or −17 for V 3d and Al 3p. A shell may have gaps between its marks, so its centre is a mean and needn't be a level. Weight in a distant band can pull a mark far out, and the centre too.", "Densities of states are of both spins, and are converged to about 5%, except beside narrow peaks and in dips. Those at the Fermi level are averaged over about 0.1 eV, so beside a steep edge they take in its tail.", "The rest of the states lies in shells that aren't named, such as most elements' outer s, or in no orbital, as between the atoms. Most metals' empty p shells aren't projected on, so their neighbours' counts and shares take in part of that weight.", "The remaining notes are on the crystal's structure and ground state.", "r²SCAN can give a metal moments that are too large, or that the real one lacks, and can choose the wrong order."], "caution": "The crystal's structure or ground state is in some doubt; see the notes after the results.", "values": {"filled_shells": {"V 3d": {"electrons_per_atom": 3.9, "centre_eV": -2.27, "lower_mark_eV": -4.4, "upper_mark_eV": -0.3}, "Ni 3d": {"electrons_per_atom": 8.9, "centre_eV": -2.34, "lower_mark_eV": -4.0, "upper_mark_eV": -0.9}, "Al 3p": {"electrons_per_atom": 2.5, "centre_eV": -4.55, "lower_mark_eV": -8.3, "upper_mark_eV": -1.4}}, "states_at_the_fermi_level_per_eV_per_atom": 0.57, "mean_states_per_eV_per_atom_in_ranges_from_the_fermi_level": {"−1.5 to 0 eV": 0.97, "−0.3 to 0 eV": 0.61, "0 to 0.3 eV": 0.61, "0 to 1.5 eV": 0.57}, "shares_at_the_fermi_level_percent": {"Ni 3d": 58, "V 3d": 20, "Al 3p": 13, "the rest": 9}, "states_at_the_fermi_level_per_eV_per_atom_of_its_element": {"V 3d": 1.11, "Ni 3d": 0.55, "Al 3p": 0.25}}, "structure": {"cell": {"a": 7.538, "b": 3.746, "c": 8.166, "beta": 96.06}, "sites": [["V", "2e", 0.0545, 0.25, 0.3938], ["Ni", "2e", 0.1543, 0.25, 0.7085], ["Ni", "2e", 0.3608, 0.25, 0.3089], ["Ni", "2e", 0.5456, 0.25, 0.8976], ["Ni", "2e", 0.7452, 0.25, 0.4905], ["Ni", "2e", 0.8491, 0.25, 0.7885], ["Ni", "2e", 0.9442, 0.25, 0.096], ["Al", "2e", 0.2443, 0.25, 0.0209], ["Al", "2e", 0.4497, 0.25, 0.603], ["Al", "2e", 0.6527, 0.25, 0.1925]], "relaxed_in": "r²SCAN", "starting_structure": "a calculated one from the Alexandria database"}, "ground_state": {"method": "r²SCAN", "program": "our DFT code", "energy_above_hull_meV_per_atom": 52, "magnetic_order": "antiferromagnetic", "kind_of_order_is_decided_in_this_method": false}, "notes_on_the_results": {"notes": ["Within 1.5 eV of the Fermi level the density of states, per eV and atom and averaged over about 0.1 eV, is highest (1.98) at the lower end of that range. Within 1.5 eV of the Fermi level it is lowest (0.46) at +1.05 eV.", "The remaining notes are on the crystal's structure and ground state.", "The magnetic order is undecided, since the lowest states are too close to rank with confidence."]}, "run_times": {"this_property": ["Our DFT code, r²SCAN single point with density of states (40 atoms, 120 k-points, 756-point k-mesh for the density of states, spin-polarised): 12 min on 16 vCPUs (Intel Xeon)."]}}